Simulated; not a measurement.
{"formula": "CsLaCdTe3", "space_group": "Cmcm", "property": "relaxed structure and formation energy", "method": {"name": "r²SCAN+rVV10", "program": "dft", "known_error": "On compounds with a large volume per atom in our tests, it missed measured formation enthalpies by 0.06 eV per atom and volumes by 1.7% on average. Its competing phases and elements may have used any of our builds. Put on one zero, their energies agreed within 0.13 meV per atom in nine of ten, but about one magnetic run in fifty ended in another state."}, "notes": ["A learned potential took the relaxation's first steps, and DFT finished it. No distortion of lower symmetry was looked for, except any that an order of spins or orbitals brings, so the crystal may be unstable against one.", "The values with spin–orbit coupling rest on a further run, with no atom moved. All the others leave it out.", "The hull is built from a list of measured and predicted phases of these elements, in the same method. Most of those were relaxed by a learned potential and then loosely by DFT, which in a few left the potential's cell as it was.", "A label such as Te1 counts that element's sites, in the structure's order.", "The formation energy is relative to bcc Cs, double hcp La, hcp Cd and trigonal Te.", "Our list of phases has no other structure of this formula, so none was compared.", "The gap in r²SCAN+rVV10 is typically 20 to 30% too narrow, by our tests.", "With spin–orbit coupling a gap in r²SCAN+rVV10 is usually too narrow, so it needn't be nearer the real one than the gap without."], "structure": {"cell": {"a": 4.661, "b": 16.607, "c": 12.196}, "sites": [["Cs", "4c", 0, 0.2535, 0.25], ["La", "4a", 0, 0, 0], ["Cd", "4c", 0, 0.5397, 0.25], ["Te", "4c", 0, 0.9351, 0.25], ["Te", "8f", 0, 0.3706, 0.5549]], "relaxed_in": "r²SCAN+rVV10", "before_relaxation": {"source": "a measured one from the Crystallography Open Database", "space_group": "Cmcm", "cell": {"a": 4.639, "b": 16.702, "c": 12.168}, "sites": [["Cs", "4c", 0, 0.2543, 0.25], ["La", "4a", 0, 0, 0], ["Cd", "4c", 0, 0.5397, 0.25], ["Te", "4c", 0, 0.9356, 0.25], ["Te", "8f", 0, 0.3716, 0.5554]]}}, "values": {"formation_energy_eV_per_atom": -1.371, "energy_above_hull_meV_per_atom": 0, "cohesive_energy_eV_per_atom": 3.68, "band_gap_eV": 2.09, "gap_is_direct": false, "least_direct_gap_eV": 2.11, "density_g_per_cm3": 5.4, "volume_Å3_per_atom": 39.34, "magnetic_order": "none", "formation_energy_with_spin_orbit_eV_per_atom": -1.365, "band_gap_with_spin_orbit_eV": 1.88, "least_direct_gap_with_spin_orbit_eV": 1.9, "dimensions_of_bonding": 3, "is_polar": false, "nearest_neighbours_Å": {"Cd–Te": 2.81, "La–Te": 3.23, "Cs–Te": 3.81}, "neighbours": {"Cs": "8 Te (2 at 3.81, 4 at 3.92 and 2 at 4.20 Å)", "La": "6 Te (2 at 3.23 and 4 at 3.24 Å) [LaTe₆ octahedron]", "Cd": "4 Te (2 at 2.81 and 2 at 2.91 Å) [CdTe₄ tetrahedron, angles 107 to 116°]", "Te1": "2 Cd at 2.91 Å (107° apart), 2 La at 3.23 Å and 2 Cs at 3.81 Å", "Te2": "1 Cd at 2.81 Å, 2 La at 3.24 Å and 3 Cs (2 at 3.92 and 1 at 4.20 Å)"}, "shortest_distances_of_other_pairs_Å": {"La–Cd": 3.89}, "lowest_mixture_of_other_formulas": [{"formula": "Cs2Cd3Te4", "space_group": "Ibam", "share_of_atoms": 0.5, "formation_energy_eV_per_atom": -0.872, "structure_is_from": "the Materials Project"}, {"formula": "La2Te3", "space_group": "Pnma", "share_of_atoms": 0.278, "formation_energy_eV_per_atom": -1.885, "structure_is_by_analogy": true}, {"formula": "CsLaTe2", "space_group": "R-3m", "share_of_atoms": 0.222, "formation_energy_eV_per_atom": -1.759, "structure_is_by_analogy": true}], "energy_above_that_mixture_meV_per_atom": -20}, "measured": ["Measured at an unlisted temperature: a = 4.639 Å, b = 16.702 Å and c = 12.168 Å (Liu et al., Inorganic Chemistry, 2008; COD 4304174). The relaxed volume is 0.1% larger. In the measured cell, the relaxed fractional coordinates put every atom within 0.02 Å of its measured place.", "Measured: density 5.404 g/cm³ (orthorhombic, calculated from X-ray cell).", "Measured: volume 39.28 Å³/atom (293 K, diffraction)."], "notes_on_the_results": {"notes": ["Through its 6 Te, La shares edges with 2 La and 4 Cd, and corners with 2 La (La–Te–La 141°). Through its 4 Te, Cd shares edges with 4 La, and corners with 2 Cd (Cd–Te–Cd 107°). That count leaves out Cs.", "No moments survive from a start with parallel spins.", "The band gap is indirect, from Γ to the zone-boundary point k = (0, 1, 0). The least direct gap lies at Γ. Here k is in the reciprocal axes of the conventional cell."]}, "run_times": {"relaxation_and_ground_state": ["r²SCAN+rVV10 single point, 2 runs (12 atoms): 15 s (20 k-points) and 30 s (24 k-points, spin-polarised) on 4 vCPUs (AMD EPYC).", "r²SCAN+rVV10 relaxation, 2 runs (12 atoms): 12 s (96 k-points, 2 steps) and 18 s (24 k-points, 7 steps) on 16 vCPUs (AMD EPYC).", "r²SCAN+rVV10 single point with band energies (12 atoms, 24 k-points, bands at 48 k-points): 14 s on 16 vCPUs (AMD EPYC).", "r²SCAN+rVV10 single point with band energies (12 atoms, 24 k-points, bands at 8 k-points): 21 s on 4 vCPUs (AMD EPYC).", "r²SCAN+rVV10+SOC single point with band energies, 2 runs (12 atoms, 20 k-points): 17 s (bands at 7 k-points) and 32 s (with a search for the band edges over many further k-points) on 16 vCPUs (AMD EPYC).", "Together these used 29 vCPU-minutes."]}}